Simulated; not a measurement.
{"fragment": "SiFCH3", "formula": "SiCH3F", "face": "NbSi₂(10-12)", "about": "Part of a network of reactions for the thermal atomic layer deposition of NbSi2 on itself. The slab was cut from the crystal at rev-vdW-DF2's lattice (a = 4.810, c = 6.607 Å), and is 7.6 Å thick, with its lowest 52% of atoms held and Si outermost. In rev-vdW-DF2 it had the lowest surface energy, by only 1 to 3%, of 24 endings of 6 low-index faces that aren't polar, each in its smallest cell, at chemical potentials midway between those of the film's equilibria with its two neighbouring solids. In rev-vdW-DF2's tests of this slab with Cl, CO and an adatom, a finer k-mesh than the energies' moved an energy of adsorption by up to 0.006 eV (0.5%), a wider cell (where the site was the same) by 0.01 eV (1.0%), and more held layers by 0.03 eV (2.5%), where the percentages are of those energies' mean size.", "method": "Plane-wave PAW DFT. rev-vdW-DF2 made the structures and vibrations, from starts that learned potentials proposed, and r²SCAN+rVV10, optB88-vdW and RPBE are single points on those structures. optB88-vdW is close kin to rev-vdW-DF2, so their agreement shows little, and RPBE has no dispersion, so it binds large fragments too weakly. A star marks what is adsorbed. Each fragment is alone in its cell on a clean face, where a film that grows is crowded and rough. Energies are electronic, with no zero-point energy unless they say so. The slab is Nb27Si60, with its lowest 45 atoms held, in a cell of 1.53 nm² by 25 Å, with a dipole correction. Its k-mesh is 2×2 shifted for structures and 3×3 shifted for energies, which are extrapolated from a Gaussian smearing of 0.2 eV. Each energy had a search for lower electronic states. rev-vdW-DF2's also tested for a magnet, and the other methods have spin only where it found one. Free molecules and solids were relaxed in rev-vdW-DF2 too, in cells and meshes of their own, and each method has one cutoff for them and the slab. Atoms count as bonded within 1.22 times the sum of their covalent radii plus 0.1 Å, and hollows of different stacking aren't told apart. Wavenumbers are with the slab held still, so by the reduced mass the stretch of a bond to one of its atoms is too low, by up to about half where that atom is much the lighter.", "search": "The learned potential PET-MAD relaxed 112 starts, which were made by docking it at random sites. It then tried 64 changes to the lowest. Another learned potential relaxed 144 more starts. DFT relaxed 5 of the proposed structures.", "known_errors": ["Against 9 binding energies of H, O and small molecules on Ru, Rh and Ir, derived from measurements, the mean absolute error was 0.33 eV (29% of the mean size) in rev-vdW-DF2, 0.49 (43%) in r²SCAN+rVV10, 0.33 (29%) in optB88-vdW and 0.29 (25%) in RPBE. In rev-vdW-DF2, all of them were too strong. RPBE's error is mostly that of NH₃ and two alkanes, which it binds too weakly or not at all. In rev-vdW-DF2, 7 differences between them of over 0.2 eV (0.61 on average) were 25% off, and 100% had the right sign. So rev-vdW-DF2 missed our pass mark (0.2 eV and 25%, with differences under 50% off and 85% right in sign). Trends between faces are barely tested. No measured case had a halogen, a precursor or a large ligand, or was on Mo or a compound.", "A random 75 early fragments were searched again, about three times as hard and from another seed. In rev-vdW-DF2 that found a state over 0.1 eV lower (3% of a mean formation energy) in 6 of them, by at most 0.8 eV. The larger ones among them had had about 50 to 65 starts on PET-MAD, where later ones have 112."], "first_starts_that_became_something_else_on_PET-MAD": {"SiCH3* + F*": 4}, "formation_energy_eV": {"reaction": "CH4(g) + SiH4(g) + HF(g) → SiFCH3* + 3 H2(g)", "rev-vdW-DF2": -1.49, "r²SCAN+rVV10": -1.53, "optB88-vdW": -1.51, "RPBE": -0.8, "range": "0.73 eV, 55% of their mean size (0.04 eV without RPBE)", "signs": "agree"}, "in_rev-vdW-DF2": {"bonded": "Si to 1 Nb and 1 Si", "bonds_to_the_slab_Å": {"Si5–Si(s)": [2.53], "Si5–Nb(s)": [2.55]}, "own_bonds_Å": {"C1–H2": 1.1, "C1–H3": 1.1, "C1–H4": 1.1, "C1–Si5": 1.87, "Si5–F6": 1.63}, "bader_charge_e": -0.05, "bader_charges_e": {"C1": -0.73, "H2": 0.04, "H3": 0.02, "H4": 0.03, "Si5": 1.46, "F6": -0.87}, "work_function_eV": {"clean": 4.98, "with_it": 4.78}, "d_band_centre_of_the_bonded_atoms_when_clean_eV": 0.64, "largest_move_of_a_slab_atom_Å": 0.1, "wavenumbers_cm-1": "29 78 91 140 161 183 203 308 680 721 755 817 1224 1390 1394 2934 3009 3026", "poses_and_their_eV_above_it_on_the_structures_mesh": [["Si to 1 Nb and 1 Si", 0.0], ["Si to 2 Nb and 2 Si; F to 1 Nb", 0.06], ["Si to 1 Nb and 1 Si", 0.13], ["Si to 2 Nb and 1 Si; F to 1 Nb", 0.17]], "structure_Å": "C1 0.00 0.00 2.98; H2 -0.87 -0.09 3.65; H3 0.19 -0.97 2.49; H4 0.88 0.26 3.59; Si5 -0.28 1.33 1.69; F6 -0.99 2.54 2.51; Nb(s) 0.51 1.56 -0.72; Si(s) -1.88 0.35 -0.01"}, "run_times": ["a search for a fragment's poses with the learned potential PET-MAD (93 atoms): 430 s on 16 vCPUs (AMD EPYC).", "relaxations with a learned potential, and not DFT (93 atoms): 9 s on one shared H100.", "rev-vdW-DF2 relaxation of a slab, 6 runs (87 to 93 atoms): 33 to 341 s each on 16 vCPUs (AMD EPYC, Intel Xeon).", "rev-vdW-DF2 single point on a slab, with a search for lower electronic states, 3 runs (87 to 93 atoms): 16 to 348 s each on 16 vCPUs (AMD EPYC, Intel Xeon).", "r²SCAN+rVV10 single point on a slab, with a search for lower electronic states, 2 runs (87 to 93 atoms): 89 to 162 s each on 16 vCPUs (AMD EPYC).", "optB88-vdW single point on a slab, with a search for lower electronic states, 2 runs (87 to 93 atoms): 48 to 49 s each on 16 vCPUs (AMD EPYC).", "RPBE single point on a slab, with a search for lower electronic states, 2 runs (87 to 93 atoms): 24 to 34 s each on 16 vCPUs (AMD EPYC).", "rev-vdW-DF2 force constants of an adsorbate by finite differences in the DFT code (93 atoms): 674 s on 16 vCPUs (AMD EPYC)."]}